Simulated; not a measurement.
{"fragment": "Ir(CH2CHCH2)3", "formula": "IrC9H15", "covered_by": "CH2CHCH2*, 4 in the cell, or 2.2 a nm²", "face": "Ir(211)", "about": "Part of a network of reactions for the thermal atomic layer deposition of Ir on itself. The slab was cut from the crystal at rev-vdW-DF2's lattice (a = 3.859 Å), and is 8.5 Å thick, with its lowest 50% of atoms held. It has (111) terraces three atoms wide, between (100) steps. In rev-vdW-DF2's tests of this slab with Cl, CO and an adatom, a finer k-mesh than the energies' moved an energy of adsorption by up to 0.008 eV (0.4%), a wider cell (where the site was the same) by 0.009 eV (0.5%), and more held layers by 0.02 eV (1.2%), where the percentages are of those energies' mean size.", "method": "Plane-wave PAW DFT in our DFT code. rev-vdW-DF2 made the structures and vibrations, from starts that learned potentials proposed, and r²SCAN+rVV10, optB88-vdW and RPBE are single points on those structures. optB88-vdW is close kin to rev-vdW-DF2, so their agreement shows little. RPBE has no dispersion, so it binds large fragments too weakly, to the slab and to each other. A star marks what is adsorbed. Energies are electronic, with no zero-point energy unless they say so. PET-MAD ran with D3 dispersion. The slab is Ir120, with its lowest 60 atoms held, in a cell of 1.82 nm² by 25 Å, with a dipole correction. Its k-mesh is 2×2 shifted for structures and 2×2 shifted for energies, which are extrapolated from a Gaussian smearing of 0.2 eV. Each energy had a search for lower electronic states. rev-vdW-DF2's also tested for a magnet, and the other methods have spin only where it found one. In a bond or a structure the slab's atoms are marked (s) and the layer's (l), and z is from the slab's highest atom under the layer alone. Atoms count as bonded within 1.22 times the sum of their covalent radii plus 0.1 Å, and hollows of different stacking aren't told apart. Wavenumbers are with the slab held still, so by the reduced mass the stretch of a bond to one of its atoms is too low, by up to about half where that atom is much the lighter. The layer is held still too, so the stretch of a heavy atom's bond to one of its light atoms can be several times too low. The layer's copies are spectators, and whatever the equation names is added to them. Every structure has that same count, which stay whole on the slab but are arranged anew, and its energy is taken against the layer alone, as its own search arranged it, which needn't be the lowest way. What is added can squeeze the spectators into the rest of a small cell, which can cost more than on a wide face at this coverage. Only a metal atom that is added, bare or in a complex, may bond to spectators, and not if one of its ligands is their like. Any other bond to one counts as another species, and so as another step. Whether such a layer would form, or last at a process's temperature, isn't tested here.", "the_layer_alone_in_rev-vdW-DF2": {"copies_by_their_bonds": {"C to 1 Ir (×3)": 4}}, "known_errors": ["Against 9 binding energies of H, O and small molecules on Ru, Rh and Ir, derived from measurements, the mean absolute error was 0.33 eV (29% of the mean size) in rev-vdW-DF2, 0.49 (43%) in r²SCAN+rVV10, 0.33 (29%) in optB88-vdW and 0.29 (25%) in RPBE. In rev-vdW-DF2, all of them were too strong. RPBE's error is mostly that of NH₃ and two alkanes, which it binds too weakly or not at all. In rev-vdW-DF2, 7 differences between them of over 0.2 eV (0.61 on average) were 25% off, and 100% had the right sign. So rev-vdW-DF2 missed our pass mark (0.2 eV and 25%, with differences under 50% off and 85% right in sign). Trends between faces are barely tested. No measured case had a halogen, a precursor or a large ligand, or was on Mo or a compound.", "In all 26 whole reactions that were checked against tabulated enthalpies (of metal halides, carbonyls and RuO₄), all four methods put the way from the gaseous precursor to the film too far uphill, by a mean 1.6 to 1.9 eV a molecule (47% to 57% of the mean size). Their spread doesn't show this error, and how it's shared among the steps is unknown.", "That check is of clean faces. Among spectators only two values were checked, water's binding among O on Ru and CO's barrier to burning among O on Rh (with 0.44 of a layer, against the measured 0.5), and the mean absolute error was 0.18 eV (20% of the mean size) in rev-vdW-DF2, 0.33 (37%) in r²SCAN+rVV10, 0.18 (21%) in optB88-vdW and 0.27 (30%) in RPBE. These are too few for a pass.", "A lower arrangement may exist. A fragment that is no step's reactant has seldom had such a start.", "Of 161 random states and tops on covered faces, a search twice as long from another seed found one lower by over 0.1 eV for 29 (18%), by 1.12 eV at most, and only a higher one for 25. It found one for 1 of the 2 that had none.", "In 14 random cases with no spin in the narrower cells, VASP's r²SCAN+rVV10 gave the saddles' heights over their two ends within 0.008 eV of this program's on average (1.0% of their mean size), and 0.04 eV at worst."], "search": "The learned potential PET-MAD relaxed 56 starts, and then 32 changes to the lowest. The starts brought the free molecule down onto the layer or into a hole in it, or took its poses from the clean face, so a lower form may lie behind a barrier. One more had DFT's state on the clean face, held while the spectators settled. Some were set aside, as it broke up (1 start); a spectator broke up (1 start). Another learned potential relaxed the lowest again. DFT relaxed 5 of the proposed structures. The given state is from one that was taken from the path of a step.", "reaction": "Ir(CH2CHCH2)3(g) → Ir(CH2CHCH2)3*", "its_energy_eV": {"covered": {"rev-vdW-DF2": -2.69, "r²SCAN+rVV10": -3.33, "optB88-vdW": -2.48, "RPBE": 1.09, "range": "4.42 eV, 184% of their mean size (0.85 eV without RPBE)", "signs": "differ, but only by RPBE's"}, "clean": {"rev-vdW-DF2": -5.52, "r²SCAN+rVV10": -6.32, "optB88-vdW": -5.32, "RPBE": -2.86}}, "rise_from_the_clean_face_eV": {"rev-vdW-DF2": 2.83, "r²SCAN+rVV10": 2.98, "optB88-vdW": 2.84, "RPBE": 3.95, "range": "1.12 eV, 36% of their mean size (0.15 eV without RPBE)", "signs": "agree"}, "entrance": {"about": "A rough estimate of what it costs to get through the layer. PET-MAD pressed the molecule through the layer onto the slab and lifted it off in several ways, and DFT relaxed only the highest point of the lowest one or two, with the height of its centre held and springs that keep its bonds from stretching far, which can raise it. A point whose layer then moved by over 0.8 Å is passed over, so the easiest way in may be lower. It lay 2.0 Å from the slab. That is no saddle, it includes any rearranging of the layer, and the factor has no entropy. In rev-vdW-DF2 it takes 1.5 eV/Å to hold it there, so it's on a steep slope, and the top lies elsewhere. The layer moved by up to 0.5 Å in that relaxation, so a point further in may lie higher.", "above_the_free_molecule_eV": {"rev-vdW-DF2": 0.86, "r²SCAN+rVV10": 0.46, "optB88-vdW": 0.91, "RPBE": 3.89, "range": "3.43 eV, 224% of their mean size (0.45 eV without RPBE)", "signs": "agree"}, "°C": [200, 300, 400], "log10_Boltzmann_factor": {"rev-vdW-DF2": [-9.1, -7.5, -6.4], "r²SCAN+rVV10": [-4.9, -4.0, -3.4], "optB88-vdW": [-9.7, -8.0, -6.8], "RPBE": [-41.4, -34.2, -29.1], "range": [36.5, 30.2, 25.7], "range_without_RPBE": [4.8, 4.0, 3.4]}}, "in_rev-vdW-DF2": {"bonded": "Ir to 5 Ir; C to 1 Ir (×4); C to 2 Ir; H to 1 Ir", "bonded_on_the_clean_face": "Ir to 5 Ir; C to 1 Ir (×4); C to 2 Ir; H to 1 Ir", "bonds_to_the_slab_Å": {"Ir1–Ir(s)": [2.72, 2.74, 2.79, 2.81, 2.94], "C2–Ir(s)": [2.15], "C5–Ir(s)": [2.21], "C10–Ir(s)": [2.11, 2.41], "H11–Ir(s)": [1.9], "C18–Ir(s)": [2.08], "C21–Ir(s)": [2.2]}, "own_bonds_Å": {"C2–C5": 1.44, "Ir1–C7": 2.23, "C5–C7": 1.5, "C10–H11": 1.17, "Ir1–C13": 2.23, "C10–C13": 1.49, "Ir1–C15": 2.15, "C13–C15": 1.42, "C18–C21": 1.49, "Ir1–C23": 2.12, "C21–C23": 1.49}, "bader_charge_e": -0.4, "bader_charges_e": {"Ir1": 0.34, "C2": -0.12, "C5": -0.07, "C7": -0.1, "C10": -0.19, "C13": -0.05, "C15": -0.08, "C18": -0.14, "C21": -0.08, "C23": -0.08}, "work_function_eV": {"the_layer_alone": 4.33, "with_it": 4.07}, "wavenumbers_cm-1": "70 92 107 124 152 177 196 202 214 246 271 280 336 359 374 378 403 436 452 458 513 516 544 592 613 655 698 733 763 790 842 851 855 909 912 923 928 970 976 1010 1021 1027 1083 1095 1122 1124 1155 1160 1171 1180 1220 1276 1285 1337 1375 1381 1383 1388 1432 1458 2268 2854 2904 2909 2920 2936 2938 2962 2991 2993 3012 3017 3037 3091 3121", "to_the_nearest_spectators_Å": ["H12–H(l) 1.88", "H11–H(l) 2.09", "H4–H(l) 2.29"], "structure_Å": "Ir1 0.00 0.00 0.97; C2 4.45 -0.40 2.18; H3 4.70 0.57 2.60; H4 5.09 -1.21 2.53; C5 3.09 -0.70 1.84; H6 2.82 -1.77 1.89; C7 1.92 0.21 2.09; H8 2.21 1.27 2.02; H9 1.60 0.02 3.13; C10 -1.36 -2.72 1.70; H11 -0.93 -3.80 1.67; H12 -2.21 -2.77 2.40; C13 -0.27 -1.84 2.20; H14 0.73 -2.27 2.36; C15 -0.66 -0.67 2.91; H16 -1.74 -0.50 3.04; H17 -0.06 -0.28 3.73; C18 -2.39 3.46 1.84; H19 -1.60 4.21 1.94; H20 -3.23 3.65 2.54; C21 -1.92 2.05 1.85; H22 -2.50 1.42 2.55; C23 -0.44 1.84 1.94; H24 0.11 2.63 1.40; H25 -0.08 1.81 2.99; Ir(s) -0.40 1.43 -1.40; Ir(s) 0.15 -1.25 -1.46; Ir(s) 2.00 0.58 -0.79; Ir(s) -2.58 1.03 0.03; Ir(s) -2.02 -1.69 -0.02; Ir(s) 4.32 -0.39 0.03; Ir(s) -1.48 -4.34 -0.08; Ir(s) -3.24 3.62 -0.06; H(l) -3.97 -3.26 1.99; H(l) -0.89 -5.74 2.46; H(l) 4.90 -3.37 1.79"}, "run_times": ["a search for a fragment's layers with the learned potential PET-MAD (216 atoms): 9,432 s on 16 vCPUs (Intel Xeon).", "anneals by molecular dynamics, and relaxations with a learned potential, and not DFT (152 atoms): 56 s on one shared H100.", "relaxations with a learned potential, and not DFT, 2 runs (152 to 177 atoms): 1 to 2 s each on one shared H100.", "rev-vdW-DF2 relaxation of a slab in our DFT code, 9 runs (152 to 177 atoms): 347 to 2,165 s each on 16 vCPUs (AMD EPYC, Intel Xeon).", "rev-vdW-DF2 single point on a slab in our DFT code, with a search for lower electronic states, 6 runs (152 to 177 atoms): 69 to 1,530 s each on 16 vCPUs (AMD EPYC, Intel Xeon).", "a search for a fragment's poses with the learned potential PET-MAD (145 atoms): 1,991 s on 16 vCPUs (Intel Xeon).", "a search for a fragment's poses among spectators with the learned potential PET-MAD (177 atoms): 1,872 s on 16 vCPUs (AMD EPYC).", "a search for spectators' places around a held fragment with the learned potential PET-MAD (177 atoms): 362 s on 16 vCPUs (AMD EPYC).", "r²SCAN+rVV10 single point on a slab in our DFT code, with a search for lower electronic states, 4 runs (152 to 177 atoms): 258 to 452 s each on 16 vCPUs (AMD EPYC, Intel Xeon).", "optB88-vdW single point on a slab in our DFT code, with a search for lower electronic states, 4 runs (152 to 177 atoms): 97 to 209 s each on 16 vCPUs (AMD EPYC, Intel Xeon).", "RPBE single point on a slab in our DFT code, with a search for lower electronic states, 4 runs (152 to 177 atoms): 84 to 109 s each on 16 vCPUs (AMD EPYC, Intel Xeon).", "rev-vdW-DF2 force constants of an adsorbate by finite differences in our DFT code, 5 runs (177 atoms): 1,829 to 4,487 s each on 16 vCPUs (Intel Xeon).", "rev-vdW-DF2 relaxation with a molecule's height held in our DFT code, with the learned potential PET-MAD choosing the steps (177 atoms): 892 s on 16 vCPUs (Intel Xeon)."]}